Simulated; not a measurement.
{"formula": "CaZr3N4", "space_group": "P6_3/mmc", "property": "optical response and colour of a metal", "method": {"name": "r²SCAN", "program": "dft", "known_error": "In our tests on 21 metals, its reflectance near 633 nm missed the measured one by 4 percentage points in the median, but by 19 to 28 in copper, TiN and AuAl₂, and in an earlier test by 38 in VN."}, "notes": ["The spectrum is that of independent particles, without local fields or spin–orbit coupling. The free electrons' damping isn't calculated, but taken as 0.1 eV. The transitions between bands are smeared by 0.1 eV, and their lifetimes, which would smooth peaks and dips, are left out.", "A reflectance is a flat surface's at normal incidence, and the colour is that of its mirror reflection in daylight. They and ε are means over polarisations. The film is free-standing and has that mean ε, and the sunlight is AM1.5G. The sphere is far smaller than the wavelength, and a value for a range is a mean over photon energy. The dip is the lowest clear local minimum from 390 to 750 nm, and its place is only rough.", "The lowest plasmon is taken as the first energy at which ε₁ rises through zero with an ε₂ under 2, or under 5 if that zero is sharp. The strongest peak of energy loss can lie far higher."], "structure": {"cell": {"a": 3.266, "c": 21.873}, "sites": [["Ca", "2c", "1/3", "2/3", 0.25], ["Zr", "2a", 0, 0, 0], ["Zr", "4f", "1/3", "2/3", 0.6219], ["N", "4e", 0, 0, 0.176], ["N", "4f", "1/3", "2/3", 0.061]], "relaxed_in": "r²SCAN", "starting_structure": "a calculated one from the Alexandria database"}, "values": {"unscreened_plasma_energy_of_free_electrons_eV": 4.47, "least_unscreened_plasma_energy_over_polarisations_eV": 3.63, "polarisation_of_plasmon_and_onset": "across c", "lowest_plasmon_eV": 2.25, "interband_onset_eV": null, "width_of_clear_window_above_plasmon_eV": 0.34, "reflectance_percent": {"450 nm": 15, "550 nm": 36, "633 nm": 83, "650 nm": 84}, "permittivity_at_633_nm": {"ε1": -6.3, "ε2": 2.5}, "dip_in_reflectance": {"wavelength_nm": 420, "reflectance_percent": 13}, "interband_ε2": {"0.5 eV": 10, "0.75 eV": 3.6, "1 eV": 27, "1.25 eV": 19, "1.5 eV": 14, "2 eV": 1.9, "3 eV": 1.9, "5 eV": 5.0}, "plasmonic_quality_−ε1/ε2_at_633_nm": 2.5, "colour_CIELAB": {"L*": 75, "a*": 28, "b*": 50, "C*": 57}, "sunlight_absorbed_by_an_opaque_piece_percent": 40, "daylight_through_a_10_nm_film_percent": 84, "width_of_hyperbolic_range_eV": 0.27, "absorption_of_a_small_sphere_in_water_um2_per_um3": {"400 to 700 nm": 33, "700 to 1350 nm": 7.4}, "mean_interband_ε2_from_800_to_2500_nm": 15}, "ground_state": {"method": "r²SCAN", "program": "dft", "energy_above_hull_meV_per_atom": 19, "magnetic_order": "none"}, "notes_on_the_results": {"notes": ["The free electrons' plasma energy is 4.47 eV (4.8 across c and 3.6 along c). The plasmon is given for light polarised across c, where the crystal conducts best. With the transitions between bands, the lowest plasmon lies at 2.25 eV, where that polarisation's ε₁ rises through zero and ε₂, with the free electrons' part, is 0.53. By axis, the lowest plasmons are: 2.25 eV across c and 2.61 eV (a zero at 0.60 eV is too damped) along c.", "Up to 8 eV, the mean ε₂ of the transitions between bands has local peaks of 27 at 1.1 eV and 8.8 at 7.2 eV. For light polarised across c, the ε₂ of the transitions between bands is already over 1 at 0.3 eV, the lowest energy that is looked at, so no onset is given. But it falls under 1 higher up. Counting only energies below 5 eV, it stays there longest from 1.88 eV, and that stretch ends at 2.59 eV. It stays under 1 from the plasmon up to 2.59 eV, which is a clear window of 0.34 eV.", "At 633 nm, by axis, ε is −4.7 + 0.80i across c and −9.3 + 5.8i along c. Depending on the polarisation, it reflects 88% across c and 74% along c, a contrast of 14 points.", "Between 0.5 and 5 eV, a small sphere of it in water absorbs with its most prominent peak at 2.02 eV, where its cross-section for each volume is 213 μm² per μm³ and ε is −3.5 + 0.69i for the polarisation that absorbs most. The sphere's plasmon needs ε₁ near −3.5 and a small ε₂.", "From 0.64 eV to 0.91 eV the crystal is hyperbolic: ε₁ is negative for one polarisation and positive for another, and in both larger in size than ε₂. The loss matters least at 0.76 eV, where ε is −46 + 8.6i across c and 29 + 7.1i along c. Its lower end is set by the positive ε₁, and just beyond it ε is 5.5 + 6.4i along c. Its upper end is set by the positive ε₁, and just beyond it ε is 51 + 53i along c."]}, "run_times": {"this_property": ["r²SCAN single point with independent-particle optics (16 atoms, 338 k-points, 173 bands, k·p interpolation between the k-points): 2.8 min on 4 vCPUs (AMD EPYC)."]}}